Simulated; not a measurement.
{"material": "amorphous SiO₂/largely crystalline HfO₂ with an oxide layer of Mg, at 3.6×10¹⁴ cations/cm²", "family": "thinner and thicker dipole layers between amorphous silica and largely crystalline hafnia", "design": {"dopant": "Mg", "codopant": null, "share": 50, "cations": 4}, "added_cations_1e14_per_cm2": {"Mg": 3.63}, "method": "Learned potentials made this structure. NEP89 quenched the two films, and PET-MAD relaxed them, and then, with every mass set to 25 u, melted the middle of the stack at 5000 K, held it at 3200 K for 4.5 ps, cooled it to 1400 K in 9 ps and then to 100 K, and relaxed it. r²SCAN at 500 eV (PAW, Γ point, dipole correction) then relaxed it for up to 12 steps, towards 0.12 eV/Å. Atoms tagged 0 stayed where the potentials put them, and those tagged 2 moved as one body. The undoped stacks' and crystalline oxides' values were calculated beforehand in the DFT code, with the same PAW files. A threshold shift is the vacuum step of a blank, which is the same stack with a layer of HfO₂, less this stack's. The blank's layer has as many cations as this one. What HSE06 adds to the blank is taken from a blank with eight. No cell was tested for whether bonds still join the silica to the hafnia.", "check_against_measurements": "At this dose the method failed its check. With La, Al and Y, mean shifts from the blank were 0.165 V off, where predicting no shift gives 0.166, though the three came out in the measured order. From the stack with no layer, which wasn't the check's zero, they were 0.05 V off. The measured values were interpolated or scaled from other doses, and the other elements and quantities are unchecked at this one. Measured with Mg alone, in other stacks: −0.2 V (Ritzenthaler et al., ICICDT 2015) and −0.5 V (Sato et al., VLSI Symposium 2008), both at unknown doses.", "limits": "There is no silicon channel, gate metal or fixed charge, and the layer was put at the interface by hand. The potentials have no explicit long-range electrostatics. PET-MAD's energies favour large dipoles more than r²SCAN's do, so it probably exaggerates differences between layers. The slab's free faces can set its gap. The melt's height is fixed by an assumed volume for each oxide, which the added thickness mostly repeats.", "note": "This is one small glass. Its step scatters from glass to glass by 0.6 to 1.2 V, depending on the layer, so only the mean of many is a prediction. A state's shares are as the DFT code divides it among the atoms, and another division would give other shares.", "zero_of_the_shifts": "The blank only adds HfO₂ to HfO₂, which should shift nothing, yet its vacuum step lies 0.21 ± 0.05 V from that of the stack with no layer, for an unknown cause. So the zero of these shifts is unsure by about that much, and those from the blank were mostly more negative than the measured ones.", "threshold_shift_of_all_cells_V": {"mean": -0.235, "standard_error": 0.078, "cells": 127, "mean_from_the_stack_with_no_layer": -0.021}, "r2SCAN": {"vacuum_step_hafnia_less_silica_eV": -0.114, "slab_gap_eV": 4.055, "highest_filled_state_shares": {"Si": 0.0, "O": 0.96, "Hf": 0.04, "Mg": 0.0}, "lowest_empty_state_shares": {"Si": 0.05, "O": 0.55, "Hf": 0.36, "Mg": 0.04}, "threshold_shift_V": -1.706, "largest_force_left_eV_per_angstrom": 0.075, "dopants": {"Mg": {"effective_coordination_number": 4.45, "oxygen_bond_angstrom": 2.02, "share_of_its_oxygens_on_Si": 0.67, "share_of_its_oxygens_on_Hf": 0.53}}, "Si_O_Si_bridges": 42, "oxygens_on_one_Si": 12, "O_O_bonds": 0}, "structure_from_the_learned_potentials": {"cell_angstrom": [10.5, 10.5, 27.0], "elements": "Si Si Si O O O O O Si O O O O O O O O O Si O Si O O O Si O O O O O Si O Si O O Si Si O Si Si Si O O O Si O O O Si O O Si O Si Si O O O O O O O O Si O O O Si Si O Si Si Hf O O Hf Hf O Hf O O O O O O Hf O Hf O Hf Hf O O Hf Hf O O O O Hf O O Hf O O O O Hf Hf Hf O Hf O O O O O Hf O O O O O Hf O Hf Hf O Hf O O O Hf O Hf O O O O O Hf O O O Mg O O O Mg O Mg Mg", "tags": "10100011001001011011010010101011010110001111011001101101000110010101100012212221222112122222121212221112112111221111212111212122111122222121112111111111", "positions_angstrom": [[4.637, 8.071, 11.318], [5.356, 6.507, 5.763], [6.592, 3.029, 9.922], [4.18, 5.397, 5.602], [1.628, 4.806, 5.53], [1.114, 8.47, 7.697], [4.112, 0.407, 10.561], [5.366, 4.572, 12.787], [8.049, 5.33, 5.975], [6.78, 2.412, 8.428], [1.235, 9.593, 12.605], [6.089, 2.103, 5.911], [2.906, 4.525, 7.826], [5.029, 2.675, 10.14], [0.042, 10.028, 5.898], [7.806, 2.631, 10.904], [5.514, 6.749, 11.766], [6.75, 5.894, 5.17], [2.908, 5.588, 9.074], [5.138, 9.288, 12.224], [1.043, 8.726, 6.105], [5.169, 8.182, 9.773], [2.514, 9.02, 5.546], [9.442, 9.755, 8.231], [1.014, 1.87, 9.226], [4.476, 9.098, 7.449], [3.054, 7.836, 11.624], [7.927, 3.803, 6.483], [2.625, 7.979, 14.263], [8.487, 1.21, 6.68], [0.285, 4.609, 10.177], [2.592, 2.086, 9.219], [0.017, 8.71, 8.855], [8.692, 3.013, 13.581], [3.513, 2.834, 5.889], [4.078, 1.565, 9.415], [0.315, 10.249, 11.416], [0.571, 7.324, 5.444], [4.574, 1.642, 6.262], [4.758, 7.742, 8.283], [2.463, 1.571, 14.093], [0.718, 1.093, 10.597], [6.006, 1.212, 12.377], [3.498, 0.666, 13.201], [0.358, 5.767, 5.883], [0.421, 3.331, 9.277], [0.6, 9.126, 10.264], [5.62, 6.753, 7.346], [9.351, 6.058, 8.409], [1.476, 5.644, 9.841], [9.231, 5.049, 9.655], [4.083, 9.208, 5.868], [3.95, 5.207, 10.29], [9.863, 6.511, 13.474], [9.804, 0.37, 7.102], [9.607, 7.431, 9.161], [4.896, 7.964, 5.144], [0.142, 5.61, 7.504], [4.504, 1.344, 7.867], [1.956, 1.004, 15.65], [10.432, 4.353, 11.683], [0.369, 1.413, 7.807], [4.37, 0.25, 5.444], [5.217, 5.171, 11.299], [9.456, 5.36, 5.148], [0.725, 6.961, 12.665], [3.315, 7.041, 8.449], [1.908, 8.101, 12.806], [4.679, 0.354, 12.129], [8.207, 6.273, 7.295], [3.06, 4.377, 6.203], [7.349, 2.369, 6.892], [4.434, 4.944, 17.81], [9.919, 5.141, 21.8], [6.422, 7.948, 21.855], [6.336, 6.897, 16.324], [1.172, 9.099, 21.424], [9.921, 10.391, 21.801], [8.169, 3.848, 21.429], [1.185, 2.015, 13.311], [1.171, 7.629, 20.034], [1.169, 5.105, 19.842], [2.919, 5.141, 21.796], [2.664, 3.729, 17.631], [4.688, 0.591, 16.141], [2.921, 1.266, 20.326], [4.712, 8.264, 16.866], [8.172, 9.098, 21.429], [6.417, 2.698, 21.856], [6.42, 1.262, 20.331], [1.17, 3.849, 21.424], [8.168, 2.378, 20.042], [2.916, 6.316, 18.118], [2.921, 6.515, 20.326], [8.07, 9.062, 15.11], [4.679, 10.354, 19.843], [6.933, 5.172, 15.169], [2.921, 7.951, 21.851], [4.676, 5.106, 19.844], [4.671, 3.849, 21.426], [8.062, 2.232, 16.292], [9.669, 7.799, 14.517], [1.139, 0.162, 17.435], [8.171, 7.628, 20.04], [10.084, 1.204, 18.19], [9.67, 9.728, 16.578], [8.169, 5.102, 19.846], [2.97, 7.419, 16.152], [8.223, 0.735, 17.5], [10.252, 7.667, 16.648], [4.673, 7.63, 20.038], [9.918, 1.263, 20.328], [1.231, 6.303, 16.128], [1.587, 8.754, 17.055], [9.305, 0.029, 11.887], [5.117, 3.457, 16.656], [8.17, 10.353, 19.846], [8.575, 3.928, 15.466], [6.42, 5.139, 21.803], [8.25, 7.355, 16.586], [3.392, 2.837, 14.661], [10.036, 5.138, 14.342], [1.169, 10.354, 19.842], [7.984, 1.33, 12.644], [9.924, 7.951, 21.852], [5.19, 10.088, 17.649], [4.674, 9.099, 21.426], [1.168, 2.378, 20.035], [1.014, 4.978, 17.703], [4.389, 5.884, 15.855], [10.21, 6.515, 18.229], [10.068, 4.05, 16.784], [6.422, 6.513, 20.33], [4.671, 2.38, 20.036], [9.92, 6.514, 20.327], [6.421, 10.389, 21.805], [2.922, 10.392, 21.794], [7.911, 0.258, 14.266], [2.918, 2.701, 21.85], [6.404, 1.122, 18.284], [3.594, 2.164, 16.598], [2.914, 0.901, 18.143], [9.921, 2.701, 21.853], [7.026, 9.652, 16.817], [4.964, 4.202, 14.724], [8.501, 6.234, 12.59], [6.52, 4.669, 10.372], [6.115, 6.104, 18.119], [0.167, 3.547, 13.344], [6.587, 7.89, 14.504], [8.423, 4.528, 11.509], [6.708, 6.319, 13.37]]}, "structure_after_r2SCAN": {"cell_angstrom": [10.5, 10.5, 27.0], "elements": "Si Si Si O O O O O Si O O O O O O O O O Si O Si O O O Si O O O O O Si O Si O O Si Si O Si Si Si O O O Si O O O Si O O Si O Si Si O O O O O O O O Si O O O Si Si O Si Si Hf O O Hf Hf O Hf O O O O O O Hf O Hf O Hf Hf O O Hf Hf O O O O Hf O O Hf O O O O Hf Hf Hf O Hf O O O O O Hf O O O O O Hf O Hf Hf O Hf O O O Hf O Hf O O O O O Hf O O O Mg O O O Mg O Mg Mg", "tags": "10100011001001011011010010101011010110001111011001101101000110010101100012212221222112122222121212221112112111221111212111212122111122222121112111111111", "positions_angstrom": [[4.677, 7.988, 11.292], [5.356, 6.507, 5.763], [6.6, 2.977, 9.928], [4.18, 5.397, 5.602], [1.628, 4.806, 5.53], [1.114, 8.47, 7.697], [4.201, 0.305, 10.502], [5.414, 4.427, 12.685], [8.049, 5.33, 5.975], [6.78, 2.412, 8.428], [1.235, 9.49, 12.574], [6.089, 2.103, 5.911], [2.906, 4.525, 7.826], [5.038, 2.624, 10.157], [0.042, 10.028, 5.898], [7.814, 2.551, 10.891], [5.519, 6.65, 11.74], [6.75, 5.894, 5.17], [2.913, 5.588, 9.067], [5.192, 9.19, 12.206], [1.043, 8.726, 6.105], [5.236, 8.124, 9.76], [2.514, 9.02, 5.546], [9.442, 9.755, 8.231], [1.022, 1.846, 9.23], [4.476, 9.098, 7.449], [3.083, 7.783, 11.521], [7.927, 3.803, 6.483], [2.663, 7.831, 14.134], [8.487, 1.21, 6.68], [0.318, 4.591, 10.156], [2.605, 2.004, 9.267], [0.017, 8.71, 8.855], [8.725, 2.889, 13.527], [3.513, 2.834, 5.889], [4.101, 1.508, 9.421], [0.33, 10.197, 11.402], [0.571, 7.324, 5.444], [4.574, 1.642, 6.262], [4.758, 7.742, 8.283], [2.441, 1.407, 13.983], [0.662, 1.067, 10.581], [6.026, 1.122, 12.374], [3.481, 0.526, 13.082], [0.358, 5.767, 5.883], [0.503, 3.338, 9.231], [0.663, 9.111, 10.23], [5.62, 6.753, 7.346], [9.351, 6.058, 8.409], [1.488, 5.652, 9.84], [9.264, 5.022, 9.637], [4.083, 9.208, 5.868], [3.967, 5.152, 10.243], [9.911, 6.391, 13.328], [9.804, 0.37, 7.102], [9.606, 7.43, 9.162], [4.896, 7.964, 5.144], [0.142, 5.61, 7.504], [4.504, 1.344, 7.867], [1.997, 0.802, 15.516], [10.476, 4.247, 11.648], [0.369, 1.413, 7.807], [4.37, 0.25, 5.444], [5.238, 5.089, 11.235], [9.456, 5.36, 5.148], [0.773, 6.835, 12.508], [3.315, 7.041, 8.449], [1.927, 7.995, 12.701], [4.72, 0.245, 12.086], [8.207, 6.273, 7.295], [3.06, 4.377, 6.203], [7.349, 2.369, 6.892], [4.525, 4.714, 17.637], [10.005, 4.873, 21.618], [6.508, 7.68, 21.674], [6.396, 6.756, 16.204], [1.259, 8.831, 21.243], [10.007, 10.123, 21.619], [8.256, 3.581, 21.247], [1.143, 1.833, 13.215], [1.257, 7.361, 19.852], [1.255, 4.837, 19.66], [3.006, 4.874, 21.614], [2.773, 3.488, 17.506], [4.779, 0.402, 15.942], [3.007, 0.998, 20.144], [4.757, 8.066, 16.728], [8.259, 8.83, 21.247], [6.504, 2.431, 21.674], [6.506, 0.994, 20.149], [1.256, 3.581, 21.242], [8.254, 2.11, 19.861], [3.001, 6.078, 17.942], [3.008, 6.248, 20.144], [8.148, 8.883, 14.973], [4.765, 10.087, 19.661], [6.975, 5.013, 15.044], [3.008, 7.684, 21.669], [4.762, 4.838, 19.662], [4.757, 3.581, 21.244], [8.117, 2.083, 16.217], [9.759, 7.689, 14.345], [1.204, -0.091, 17.303], [8.258, 7.36, 19.858], [10.152, 0.963, 18.022], [9.745, 9.488, 16.446], [8.256, 4.834, 19.664], [3.038, 7.205, 15.999], [8.286, 0.507, 17.342], [10.338, 7.425, 16.471], [4.759, 7.362, 19.856], [10.005, 0.995, 20.147], [1.329, 6.066, 15.944], [1.661, 8.517, 16.903], [9.295, -0.092, 11.83], [5.192, 3.228, 16.474], [8.256, 10.085, 19.664], [8.617, 3.775, 15.407], [6.506, 4.871, 21.621], [8.344, 7.113, 16.39], [3.371, 2.682, 14.524], [10.043, 5.05, 14.239], [1.255, 10.087, 19.66], [8.005, 1.208, 12.633], [10.01, 7.683, 21.67], [5.218, 9.898, 17.477], [4.76, 8.831, 21.245], [1.255, 2.11, 19.853], [1.133, 4.75, 17.53], [4.468, 5.687, 15.7], [10.298, 6.258, 18.039], [10.237, 3.788, 16.572], [6.508, 6.245, 20.148], [4.757, 2.112, 19.855], [10.006, 6.246, 20.146], [6.507, 10.121, 21.623], [3.008, 10.124, 21.613], [7.98, 0.149, 14.249], [3.005, 2.434, 21.668], [6.469, 0.886, 18.104], [3.66, 1.945, 16.431], [3.03, 0.621, 17.956], [10.007, 2.433, 21.672], [7.08, 9.384, 16.682], [5.026, 4.013, 14.595], [8.54, 6.138, 12.457], [6.55, 4.616, 10.313], [6.209, 5.87, 17.949], [0.212, 3.433, 13.315], [6.656, 7.744, 14.371], [8.47, 4.4, 11.478], [6.768, 6.154, 13.295]]}, "run_times": ["melt and quench of 2 cells with the learned potential PET-MAD, 64 runs (152 atoms): 2,771 to 5,399 s each on 4 vCPUs (AMD EPYC, Intel Xeon).", "r²SCAN relaxation, 128 runs (152 atoms): 72 to 537 s each on 16 vCPUs (AMD EPYC, Intel Xeon).", "HSE06 single point, 4 runs (152 atoms): 340 to 747 s each on 16 vCPUs (AMD EPYC, Intel Xeon)."]}